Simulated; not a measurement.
{"formula": "Na2PtO3", "space_group": "C2/c", "property": "orbital make-up of the electronic states", "method": {"name": "r²SCAN, with Löwdin's projections of the states", "program": "our DFT code", "known_error": "In our tests on 61 crystals, our DFT code and VASP agreed within 0.05 eV on a centre and 1 point on a share nine times in ten, but another choice of orbitals often changes a share by 10 to 60% of itself, and typically moves a centre by 0.1 eV, or by 0.3 for an early metal's d and 0.7 for a metal's p."}, "notes": ["Our DFT code projects the states on free atoms' orbitals, made orthogonal by Löwdin's method, and our own script averages over energy, so counts and shares are approximate.", "A shell's centre is the mean energy of the middle 80% of its filled states, over all its element's atoms, and its marks are the means around their 10% and 90% points. Its count includes its share of the bonds, so a formally empty shell has one too.", "What a shell has below the lowest energy that is counted, as in the 2s bands of N, O and F, is left out, so its count can be short.", "Energies are from the valence-band top, and states are counted down to −12 eV. A shell may have gaps between its marks, so its centre is a mean and needn't be a level. Weight in a distant band can pull a mark far out, and the centre too.", "The shares of the highest filled and the lowest empty state are means over any states that are degenerate with them. Those within 0.3 eV can differ, since a flatter band nearby can outweigh that state.", "The rest of the states lies in shells that aren't named, such as most elements' outer s, or in no orbital, as between the atoms. Most metals' empty p shells aren't projected on, so their neighbours' counts and shares take in part of that weight.", "These states are calculated without spin–orbit coupling, which would split Pt 5d.", "The remaining notes are on the crystal's structure and ground state.", "A real form can lie above another if it is made at high pressure or temperature. DFT can also misrank two forms, as r²SCAN puts rutile above anatase, and hcp Co above bcc.", "In our tests on compounds of Rh, Ir, Pd, Pt or Au with oxygen or a halogen, the gap in r²SCAN was typically 30 to 50% narrower than HSE06's, which may itself be too wide."], "values": {"filled_shells": {"Pt 5d": {"electrons_per_atom": 7.7, "centre_eV": -3.66, "lower_mark_eV": -6.3, "upper_mark_eV": -0.5}, "O 2p": {"electrons_per_atom": 5.0, "centre_eV": -3.33, "lower_mark_eV": -6.1, "upper_mark_eV": -0.7}}, "shares_within_0.3_eV_of_the_valence_band_top_percent": {"O 2p": 58, "Pt 5d": 39, "the rest": 3}, "shares_within_0.3_eV_of_the_conduction_band_bottom_percent": {"Pt 5d": 49, "O 2p": 36, "the rest": 15}, "shares_of_the_highest_filled_state_percent": {"O 2p": 61, "Pt 5d": 37, "the rest": 2}, "shares_of_the_lowest_empty_state_percent": {"Pt 5d": 50, "O 2p": 32, "the rest": 18}}, "structure": {"cell": {"a": 5.432, "b": 9.411, "c": 10.655, "beta": 99.92}, "sites": [["Na", "4c", 0.25, 0.25, 0], ["Na", "4e", 0, 0.5848, 0.25], ["Na", "8f", 0.239, 0.4202, 0.4999], ["Pt", "4e", 0, 0.2506, 0.25], ["Pt", "4e", 0, 0.9176, 0.25], ["O", "8f", 0.1037, 0.0843, 0.1454], ["O", "8f", 0.1451, 0.2354, 0.6453], ["O", "8f", 0.1449, 0.4043, 0.1455]], "relaxed_in": "r²SCAN", "starting_structure": "a measured one from the Crystallography Open Database"}, "ground_state": {"method": "r²SCAN", "program": "our DFT code", "energy_above_hull_meV_per_atom": 6, "magnetic_order": "none"}, "notes_on_the_results": {"notes": ["The remaining notes are on the crystal's structure and ground state.", "The crystal lies 6 meV per atom above another structure of this formula, a measured one (COD 1539411) in space group Fddd."]}, "run_times": {"this_property": ["Our DFT code, r²SCAN single point with density of states (24 atoms, 108 k-points, 864-point k-mesh for the density of states): 44 s on 16 vCPUs (AMD EPYC)."]}}